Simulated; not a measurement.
{"formula": "MgV2O4", "space_group": "Cm", "property": "a calculation that gave no result", "of": {"calculation": "magnetocrystalline anisotropy", "settings": {"functional": "r2SCAN", "self-consistent": false}}, "method": {"name": "magnetocrystalline anisotropy, for the crystal as relaxed in r²SCAN+U (U = 1 eV on V)", "program": "dft"}, "notes": ["The remaining notes are on the crystal's structure and ground state.", "In our tests on oxides, the gap in r²SCAN with a U missed measured ones by 0.5 eV on average, and was about as often too wide as too narrow.", "r²SCAN+U can choose the wrong magnetic order, or give one to a crystal that really has none.", "With a U, an order of the d orbitals can distort a crystal far more than it really does."], "structure": {"cell": {"a": 10.288, "b": 5.924, "c": 5.953, "beta": 124.63}, "sites": [["Mg", "2a", 0, 0, 0], ["Mg", "2a", 0.3761, 0, 0.1272], ["V", "2a", 0.0006, 0, 0.4926], ["V", "2a", 0.6218, 0, 0.8655], ["V", "4b", 0.2474, 0.2461, 0.4946], ["O", "2a", 0.243, 0, 0.2673], ["O", "2a", 0.2435, 0, 0.7252], ["O", "2a", 0.7518, 0, 0.2578], ["O", "2a", 0.7535, 0, 0.73], ["O", "4b", 0.0106, 0.2313, 0.2664], ["O", "4b", 0.4907, 0.2645, 0.7328]], "relaxed_in": "r²SCAN+U (U = 1 eV on V)", "starting_structure": "a calculated one from the Alexandria database"}, "ground_state": {"method": "r²SCAN+U", "program": "dft", "energy_above_hull_meV_per_atom": 38, "magnetic_order": "antiferromagnetic"}, "notes_on_the_results": {"notes": ["The anisotropy is not settled, since the spins' response to spin–orbit coupling comes out unstable. An unstable response may be the method's fault, or the calculated collinear order may be no minimum.", "The remaining notes are on the crystal's structure and ground state.", "The crystal's structure is within 0.1 Å of space group R3m.", "The crystal's relaxation began in space group R3m with 14 atoms in the primitive cell, and didn't keep that symmetry.", "The crystal lies 38 meV per atom above another structure of this formula, one from the Materials Project in space group I4_1/a."]}, "run_times": {"this_calculation": ["r²SCAN single point with force-theorem magnetic anisotropy, stopped by an error, 4 runs (28 atoms, spin-polarised): from 77 s (32 k-points) to 3.0 min (64 k-points) on 16 vCPUs (AMD EPYC), summing to 8.2 min.", "r²SCAN single point with force-theorem magnetic anisotropy (28 atoms, 32 k-points, spin-polarised): 2.0 min on 16 vCPUs (AMD EPYC).", "Together these used 2.7 vCPU-hours."]}}